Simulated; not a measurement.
{"formula": "ScRuSn2", "space_group": "I4/mmm", "property": "orbital make-up of the electronic states", "method": {"name": "r²SCAN, with Löwdin's projections of the states", "program": "our DFT code", "known_error": "In our tests on 61 crystals, our DFT code and VASP agreed within 0.05 eV on a centre and 1 point on a share nine times in ten, but another choice of orbitals often changes a share by 10 to 60% of itself, and typically moves a centre by 0.1 eV, or by 0.3 for an early metal's d and 0.7 for a metal's p."}, "notes": ["Our DFT code projects the states on free atoms' orbitals, made orthogonal by Löwdin's method, and our own script averages over energy, so counts and shares are approximate.", "A shell's centre is the mean energy of the middle 80% of its filled states, over all its element's atoms, and its marks are the means around their 10% and 90% points. Its count includes its share of the bonds, so a formally empty shell has one too.", "Energies are from the Fermi level, and states are counted down to −12 eV, or −17 for Sc 3d, Sn 5s and Sn 5p. A shell may have gaps between its marks, so its centre is a mean and needn't be a level. Weight in a distant band can pull a mark far out, and the centre too.", "Densities of states are of both spins, and are converged to about 5%, except beside narrow peaks and in dips. Those at the Fermi level are averaged over about 0.1 eV, so beside a steep edge they take in its tail.", "The rest of the states lies in shells that aren't named, such as most elements' outer s, or in no orbital, as between the atoms. Most metals' empty p shells aren't projected on, so their neighbours' counts and shares take in part of that weight.", "The d shell of Sc is wide enough to take in part of the neighbours' states, so its weight in the filled states and at the Fermi level can be too high.", "These states are calculated without spin–orbit coupling, which would split Sn 5p."], "structure": {"cell": {"a": 4.419, "c": 16.786}, "sites": [["Sc", "4e", 0, 0, 0.144], ["Ru", "4d", 0, 0.5, 0.25], ["Sn", "4c", 0, 0.5, 0], ["Sn", "4e", 0, 0, 0.3409]], "relaxed_in": "r²SCAN", "starting_structure": "a calculated one from the Alexandria database"}, "values": {"filled_shells": {"Sc 3d": {"electrons_per_atom": 1.8, "centre_eV": -2.25, "lower_mark_eV": -5.9, "upper_mark_eV": -0.5}, "Ru 4d": {"electrons_per_atom": 7.6, "centre_eV": -2.22, "lower_mark_eV": -4.2, "upper_mark_eV": -0.9}, "Sn 5s": {"electrons_per_atom": 1.5, "centre_eV": -7.49, "lower_mark_eV": -10.0, "upper_mark_eV": -2.3}, "Sn 5p": {"electrons_per_atom": 2.6, "centre_eV": -3.35, "lower_mark_eV": -7.2, "upper_mark_eV": -0.8}}, "states_at_the_fermi_level_per_eV_per_atom": 0.39, "mean_states_per_eV_per_atom_in_ranges_from_the_fermi_level": {"−1.5 to 0 eV": 0.73, "−0.3 to 0 eV": 0.4, "0 to 0.3 eV": 0.34, "0 to 1.5 eV": 0.58}, "shares_at_the_fermi_level_percent": {"Sn 5p": 37, "Ru 4d": 24, "Sc 3d": 22, "Sn 5s": 10, "the rest": 6}, "states_at_the_fermi_level_per_eV_per_atom_of_its_element": {"Sc 3d": 0.35, "Ru 4d": 0.37, "Sn 5s": 0.076, "Sn 5p": 0.29}}, "ground_state": {"method": "r²SCAN", "program": "our DFT code", "energy_above_hull_meV_per_atom": 79, "magnetic_order": "none"}, "notes_on_the_results": {"notes": ["Within 1.5 eV of the Fermi level the density of states, per eV and atom and averaged over about 0.1 eV, is highest (1.24) at −1.15 eV. Within 1.5 eV of the Fermi level it is lowest (0.33) at +0.15 eV."]}, "run_times": {"this_property": ["Our DFT code, r²SCAN single point with density of states (8 atoms, 8×8×8 k-mesh, 15×15×15 k-mesh for the density of states): 24 s on 16 vCPUs (Intel Xeon)."]}}